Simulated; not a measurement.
{"formula": "TiCrAlC", "space_group": "P-3m1", "property": "electric field gradients and quadrupole couplings", "method": {"name": "r²SCAN", "program": "dft", "known_error": "In our tests on 74 crystals, none a known magnet or with a U, 83 quadrupole couplings lay typically 10% from the measured ones, but small ones can be far off, and in four salts with nearly degenerate d orbitals Fe's Mössbauer splittings were mostly 1.6 to 3 times too large."}, "notes": ["The gradients are for atoms at rest. Vzz is the tensor's principal value of largest size. A coupling is the size of eQVzz/h, for the isotope's tabulated quadrupole moment Q (Stone, IAEA, INDC(NDS)-0833, 2021). A site's number counts its element's sites in the structure's order.", "The gradients are those of the magnetic state, whose order, uneven filling of the orbitals or slight distortion can give a site a gradient or an asymmetry that the structure's symmetry forbids. Where it makes a site's atoms differ, the largest is given. An NQR line leaves out the hyperfine field of that order, which would split it.", "The remaining notes are on the crystal's structure and ground state.", "r²SCAN puts the magnetic metals Cr, Fe and Co too low in energy beside many of their compounds, so one that has been made can seem unstable, most of all where that element is among its competing phases.", "r²SCAN can give a metal moments that are too large, or that the real one lacks, and can choose the wrong order."], "caution": "Some of these results are doubtful; see the notes after them.", "values": {"sites": {"Ti": {"Vzz_1e21_V_per_m2": 3.39, "asymmetry": 0.05, "isotope": "49Ti", "quadrupole_coupling_size_MHz": 20.3, "highest_NQR_line_MHz": 4.34}, "Cr": {"Vzz_1e21_V_per_m2": -0.83, "asymmetry": 0.38, "isotope": "53Cr", "quadrupole_coupling_size_MHz": 3.01, "highest_NQR_line_MHz": 1.54}, "Al": {"Vzz_1e21_V_per_m2": -3.84, "asymmetry": 0.06, "Vzz_axis": "along c", "isotope": "27Al", "quadrupole_coupling_size_MHz": 13.6, "highest_NQR_line_MHz": 4.08}, "C1": {"Vzz_1e21_V_per_m2": 0.35, "asymmetry": 0.23}, "C2": {"Vzz_1e21_V_per_m2": 0.53, "asymmetry": 0.42}}}, "structure": {"cell": {"a": 2.961, "c": 13.175}, "sites": [["Ti", "2d", "1/3", "2/3", 0.0892], ["Cr", "2d", "1/3", "2/3", 0.4204], ["Al", "2d", "1/3", "2/3", 0.7363], ["C", "1a", 0, 0, 0], ["C", "1b", 0, 0, 0.5]], "relaxed_in": "r²SCAN", "starting_structure": "a calculated one from the Open Quantum Materials Database"}, "ground_state": {"method": "r²SCAN", "program": "dft", "energy_above_hull_meV_per_atom": 178, "magnetic_order": "antiferromagnetic"}, "notes_on_the_results": {"notes": ["By Löwdin's projections, Al's p orbital along the axis of Vzz holds 1.00 electrons, and the two across it 0.68 each on average. These counts move charge from anions to cations, so they compare only between sites with like neighbours, and to about 0.03 electron. In our tests such counts followed large changes of a gradient, but not always those of about 10%.", "At Ti, Cr, C1 and C2, a coarser mesh of k-points may change the gradient by up to a quarter, or by 0.04 × 10²¹ V/m² where it is small.", "The remaining notes are on the crystal's structure and ground state.", "In its magnetic order, a distortion strains the crystal by up to 0.6% and shifts atoms by up to 0.03 Å, which is averaged out in the structure that is given."]}, "run_times": {"this_property": ["r²SCAN single point with electric field gradients, 2 runs (16 atoms, spin-polarised): 54 s (480 k-points) and 2.8 min (1,296 k-points) on 16 vCPUs (Intel Xeon).", "r²SCAN single point (16 atoms, 480 k-points, spin-polarised): 73 s on 16 vCPUs (Intel Xeon).", "Together these used 78 vCPU-minutes."]}}